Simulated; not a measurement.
{"formula": "Au5Ga2Sn2", "space_group": "C2/m", "property": "Bader charges", "method": {"name": "r²SCAN, with Bader's analysis of the density", "program": "our DFT code", "known_error": "In our tests on over 100 crystals, our DFT code's and VASP's mean charges of an element differed by 0.01 e in the median, and by about 0.3 e at most, in perchlorates, where our DFT code's match a calculation with all the electrons."}, "notes": ["Sites are numbered by element in the order of the structure's list, and are given only where an element's atoms differ by 0.05 e or more.", "A Bader charge is not an oxidation state: in a salt it's usually smaller, and in an alloy it also counts how the atoms share the space.", "Our own script averages the atoms' charges, and gives any maximum of the density on a bond between two like atoms of a non-metal or metalloid to those atoms.", "Electrons between the atoms, as in an electride, count as an atom's unless the density has a maximum there.", "The values leave out spin–orbit coupling."], "structure": {"cell": {"a": 12.981, "b": 4.459, "c": 8.488, "beta": 127.53}, "sites": [["Au", "2a", 0, 0, 0], ["Au", "4i", 0.1146, 0, 0.6995], ["Au", "4i", 0.3568, 0, 0.7392], ["Ga", "4i", 0.1265, 0, 0.4026], ["Sn", "4i", 0.3706, 0, 0.0864]], "relaxed_in": "r²SCAN", "starting_structure": "a calculated one from the Alexandria database"}, "values": {"mean_charges_e": {"Au": -0.58, "Ga": 0.73, "Sn": 0.73}, "charges_of_unlike_sites_e": {"Au1": -0.4, "Au2": -0.6, "Au3": -0.66}, "mean_basin_volumes_Å3": {"Au": 24.6, "Ga": 14.7, "Sn": 21.2}}, "ground_state": {"method": "r²SCAN", "program": "our DFT code", "energy_above_hull_meV_per_atom": 76, "magnetic_order": "none"}, "notes_on_the_results": {"notes": ["The remaining notes are on the crystal's structure and ground state.", "Another structure of this formula, one from Alexandria in space group C2/m too but with its atoms arranged differently, lies 54 meV per atom below the crystal."]}, "run_times": {"this_property": ["Our DFT code, r²SCAN single point with Bader charges (9 atoms, 480 k-points): 34 s on 16 vCPUs (Intel Xeon)."]}}